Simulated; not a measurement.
{"formula": "IrPd3B2", "space_group": "Pm", "property": "relaxed structure and formation energy", "method": {"name": "r²SCAN", "program": "our DFT code", "known_error": "On alloys and other crystals with few anions or none in our tests, it missed measured formation enthalpies by 0.05 eV per atom and volumes by 1.5% on average. Its competing phases and elements may have used any of our builds. Put on one zero, their energies agreed within 0.13 meV per atom in nine of ten, but about one magnetic run in fifty ended in another state."}, "notes": ["A learned potential took the relaxation's first steps, and DFT finished it. No distortion of lower symmetry was looked for, except any that an order of spins or orbitals brings, so the crystal may be unstable against one.", "The values with spin–orbit coupling rest on a further run, with no atom moved. All the others leave it out. In our tests on six compounds, our DFT code and VASP differed by 0.01 eV per atom on average in the coupling's effect on the formation energy.", "The hull is built from a list of measured and predicted phases of these elements, in the same method. Most of those were relaxed by a learned potential and then loosely by DFT, which in a few left the potential's cell as it was.", "In our tests the cohesive energies of 22 transition metals missed by 0.4 eV per atom on average, and a compound carries its elements' errors in proportion.", "The states at the Fermi level are averaged over about 0.1 eV.", "A label such as Pd1 counts that element's sites, in the structure's order.", "The formation energy is relative to fcc Ir, fcc Pd (ferromagnetic in r²SCAN, unlike the real metal; the moments lower that metal by about 10 meV per Pd atom) and α-rhombohedral B.", "Our list of phases has no other structure of this formula, so none was compared."], "values": {"formation_energy_eV_per_atom": -0.24, "energy_above_hull_meV_per_atom": 51, "cohesive_energy_eV_per_atom": 5.54, "band_gap_eV": 0.0, "states_at_fermi_level_per_eV_per_atom": 0.24, "unenhanced_sommerfeld_coefficient_mJ_per_K2_per_mol_of_atoms": 0.57, "density_g_per_cm3": 11.66, "volume_Å3_per_atom": 12.66, "magnetic_order": "none", "formation_energy_with_spin_orbit_eV_per_atom": -0.23, "band_gap_with_spin_orbit_eV": 0.0, "states_at_fermi_level_with_spin_orbit_per_eV_per_atom": 0.25, "dimensions_of_bonding": 3, "is_polar": true, "nearest_neighbours_Å": {"Ir–B": 2.03, "Pd–B": 2.12}, "neighbours": {"Ir": "3 B (2 at 2.03 and 1 at 2.05 Å) and 10 Pd at 2.78 to 3.16 Å", "Pd1": "3 B (1 at 2.12 and 2 at 2.22 Å), 2 Ir at 2.78 and 2.81 Å and 6 Pd (4 at 2.90 and 2 at 3.04 Å)", "Pd2": "3 B (2 at 2.14 and 1 at 2.19 Å), 4 Pd (1 at 2.78, 1 at 2.83 and 2 at 3.04 Å) and 4 Ir (2 at 2.88 and 2 at 2.92 Å)", "Pd3": "3 B (2 at 2.14 and 1 at 2.16 Å), 6 Pd (1 at 2.78, 1 at 2.83 and 4 at 2.90 Å) and 4 Ir (2 at 3.08 and 2 at 3.16 Å)", "B1": "1 Ir at 2.05 Å and 5 Pd (1 at 2.12 and 4 at 2.14 Å) [BIrPd₅ octahedron, angles 83 to 97°]", "B2": "2 Ir at 2.03 Å and 4 Pd (1 at 2.16, 1 at 2.19 and 2 at 2.22 Å) [BIr₂Pd₄ octahedron, angles 81 to 104°]"}, "shortest_distances_of_other_pairs_Å": {"Ir–Ir": 3.21}, "lowest_mixture_of_other_formulas": [{"formula": "Pd2B", "space_group": "Pnnm", "share_of_atoms": 0.5, "formation_energy_eV_per_atom": -0.277, "structure_is_from": "the Materials Project"}, {"formula": "IrPdB", "space_group": "Fdd2", "share_of_atoms": 0.5, "formation_energy_eV_per_atom": -0.306, "structure_is_from": "the Materials Project"}], "energy_above_that_mixture_meV_per_atom": 51}, "structure": {"cell": {"a": 4.827, "b": 3.211, "c": 4.903, "beta": 92.2}, "sites": [["Ir", "1a", 0, 0, 0], ["Pd", "1a", 0.2788, 0, 0.5066], ["Pd", "1b", 0.4954, 0.5, 0.9958], ["Pd", "1b", 0.7781, 0.5, 0.5017], ["B", "1a", 0.6474, 0, 0.7543], ["B", "1b", 0.1193, 0.5, 0.2301]], "relaxed_in": "r²SCAN", "before_relaxation": {"source": "a calculated one from the Open Quantum Materials Database", "space_group": "Pm", "cell": {"a": 4.877, "b": 3.217, "c": 4.937, "beta": 91.98}, "sites": [["Ir", "1a", 0, 0, 0], ["Pd", "1a", 0.282, 0, 0.5055], ["Pd", "1b", 0.4959, 0.5, 0.9973], ["Pd", "1b", 0.7817, 0.5, 0.5028], ["B", "1a", 0.6476, 0, 0.7549], ["B", "1b", 0.1226, 0.5, 0.2317]]}}, "notes_on_the_results": {"notes": ["No lower state came from starting with parallel or opposed spins."]}, "run_times": {"relaxation_and_ground_state": ["The learned potential PET-MAD, first guess at the structure, which DFT may not use (6 atoms): 14 s on 4 vCPUs (AMD EPYC).", "Our DFT code, r²SCAN single point, 7 runs (6 atoms): from 13 s (432 k-points, light settings) to 42 s (1,100 k-points) on 4 vCPUs (Intel Xeon), summing to 2.4 min.", "Our DFT code, r²SCAN single point, 4 runs (12 atoms, 216 k-points, spin-polarised, light settings): 7 to 11 s each on 16 vCPUs (AMD EPYC), summing to 36 s.", "Our DFT code, r²SCAN relaxation, 2 runs (6 atoms): 7 s (480 k-points, 6 steps) and 11 s (1,100 k-points, 5 steps) on 16 vCPUs (AMD EPYC).", "Our DFT code, r²SCAN single point with band energies (6 atoms, 576 k-points, bands at 764 k-points): 11 s on 16 vCPUs (AMD EPYC).", "Our DFT code, r²SCAN single point with density of states (6 atoms, 250 k-points, 2,000-point k-mesh for the density of states): 8 s on 16 vCPUs (AMD EPYC).", "Our DFT code, r²SCAN+SOC single point with density of states (6 atoms, 250 k-points, 2,000-point k-mesh for the density of states): 21 s on 16 vCPUs (AMD EPYC).", "Together these used 36 vCPU-minutes."]}}